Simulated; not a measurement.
{"formula": "C20H26MnN4O12S2", "space_group": "P-1", "property": "surface energy and band edges", "of": {"face": "(1 -1 0)", "terminations": ["H (out of MnC2H4N2O4), with C (out of C4O) at 0.62 Å, H2N at 0.85 Å, C (out of CH2) at 1.10 Å, HO (out of HO2) at 1.44 Å, CH at 1.71 Å and CH at 1.92 Å beneath it as cut", "HO (out of CH2O), with O (out of HO2) at 0.37 Å, 2 H at 0.49 Å, H at 0.60 Å, 2 H (out of CH2) at 0.79 Å, C3O (out of C4O) at 1.20 Å, CS at 1.37 Å, MnC2H3N2O4 (out of MnC2H4N2O4) at 2.03 Å and CS at 2.66 Å beneath it as cut"]}, "method": {"name": "r²SCAN+rVV10 on a slab", "program": "dft"}, "notes": ["The cut isn't flat, but goes round some atoms.", "The cut breaks 0.8 N–Mn (2.30 Å) bonds per nm², besides 3.2 H···O (1.70 to 1.87 Å) hydrogen bonds, for the two new faces together.", "The slab's two sides differ, so its energy and stress are their means, and any pair of numbers is in the order of the terminations.", "The slab is bare and stoichiometric. A learned potential (PET-OMat) chose its cut and starting positions, from which r²SCAN+rVV10 relaxed it, with its middle held.", "The remaining notes are on the crystal's structure and ground state.", "Without a U, the gap in r²SCAN+rVV10 of a compound with moments on an open d shell can be several times too narrow.", "r²SCAN+rVV10 can choose the wrong magnetic order, or give one to a crystal that really has none."], "caution": "Some of these results are doubtful; see the notes after them.", "values": {"mean_surface_energy_J_per_m2": null, "ionisation_energy_eV": null, "electron_affinity_eV": null}, "structure": {"cell": {"a": 6.768, "b": 9.286, "c": 9.921, "alpha": 74.83, "beta": 89.73, "gamma": 76.76}, "sites": [["N", "2i", 0.0319, 0.8006, 0.199], ["N", "2i", 0.4138, 0.3769, 0.8531], ["H", "2i", 0.0147, 0.0572, 0.6683], ["H", "2i", 0.0389, 0.2547, 0.4584], ["H", "2i", 0.072, 0.4206, 0.2907], ["H", "2i", 0.0835, 0.6355, 0.0897], ["H", "2i", 0.1004, 0.8387, 0.819], ["H", "2i", 0.2383, 0.0178, 0.4441], ["H", "2i", 0.3086, 0.8829, 0.8403], ["H", "2i", 0.3475, 0.603, 0.8606], ["H", "2i", 0.3709, 0.963, 0.5859], ["H", "2i", 0.3776, 0.3427, 0.9595], ["H", "2i", 0.4031, 0.7015, 0.6099], ["H", "2i", 0.4538, 0.7714, 0.4133], ["H", "2i", 0.4789, 0.1533, 0.8376], ["Mn", "1a", 0, 0, 0], ["C", "2i", 0.0004, 0.8265, 0.3251], ["C", "2i", 0.0081, 0.562, 0.4374], ["C", "2i", 0.0131, 0.287, 0.5554], ["C", "2i", 0.0474, 0.5343, 0.3065], ["C", "2i", 0.0562, 0.6553, 0.1919], ["C", "2i", 0.3922, 0.5271, 0.7939], ["C", "2i", 0.4258, 0.579, 0.6547], ["C", "2i", 0.4668, 0.272, 0.7811], ["C", "2i", 0.4821, 0.4735, 0.5751], ["C", "2i", 0.5019, 0.3173, 0.641], ["O", "2i", 0.1295, 0.1538, 0.2739], ["O", "2i", 0.194, 0.8479, 0.8901], ["O", "2i", 0.2439, 0.0869, 0.0601], ["O", "2i", 0.2798, 0.9337, 0.5283], ["O", "2i", 0.3024, 0.3166, 0.109], ["O", "2i", 0.4892, 0.0644, 0.2443], ["S", "2i", 0.2912, 0.1556, 0.1725]], "relaxed_in": "r²SCAN+rVV10", "starting_structure": "a measured one from the Crystallography Open Database", "slab": {"atoms": 325, "thickness_A": 23.7, "surface_cell": {"a": 9.92, "b": 12.68, "gamma": 101.2}}}, "ground_state": {"method": "r²SCAN+rVV10", "program": "dft", "energy_above_hull_meV_per_atom": 169, "magnetic_order": "ferromagnetic", "kind_of_order_is_decided_in_this_method": false}, "notes_on_the_results": {"notes": ["More than 3.5 Å below the face, neighbouring atoms move 0.8 Å against each other as the slab relaxes, so it may no longer be a piece of this crystal. So its figures are unreliable, and none is given as a value.", "The remaining notes are on the crystal's structure and ground state.", "The magnetic order is undecided, since the lowest states are too close to rank with confidence."], "on_the_method": {"known_error": "None applies, since it gives no value."}}, "run_times": {"this_property": ["The learned potential PET-OMat, first guess at the structure, which DFT may not use (65 atoms): 29 s on 4 vCPUs (AMD EPYC).", "The learned potential PET-OMat, screening and relaxations of candidate slabs, 7 runs: from 9 s (at most 96 atoms) to 17 min (at most 200 atoms, 12 faces) on 16 vCPUs, summing to 46 min.", "r²SCAN+rVV10 relaxation in a fixed cell, 6 runs (spin-polarised, cell with vacuum): from 4.6 min (195 atoms, 8 k-points, 12 steps) to 50 min (325 atoms, 6 k-points, 21 steps) on 16 vCPUs, summing to 1.8 h.", "r²SCAN+rVV10 single point, 22 runs (spin-polarised): from 37 s (65 atoms, 63 k-points) to 15 min (195 atoms, 36 k-points, cell with vacuum) on 16 vCPUs, summing to 2.0 h.", "r²SCAN+rVV10 single point with band energies, 5 runs (spin-polarised): from 11 s (65 atoms, 12 k-points, bands at 1 k-point) to 18 min (325 atoms, 9 k-points, bands at 14 k-points, cell with vacuum) on 16 vCPUs, summing to 33 min.", "HSE06 single point with band energies (65 atoms, 12 k-points, bands at 2 k-points, spin-polarised): 51 s on 16 vCPUs (AMD EPYC).", "HSE06 single point, 2 runs (spin-polarised, cell with vacuum): 5.5 min (130 atoms, 6 k-points) and 12 min (195 atoms, 4 k-points) on 16 vCPUs (AMD EPYC).", "Together these used 86 vCPU-hours.", "These runs were for 6 cuts of its faces together."]}}